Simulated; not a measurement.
{"formula": "Cs4PbO4", "space_group": "P2_1/c", "property": "surface energy and band edges", "of": {"face": "(1 0 1)", "termination": "2 O, with O at 0.15 Å beneath it as cut"}, "method": {"name": "r²SCAN+rVV10 on a slab, with HSE06 for the band edges that are marked so", "program": "dft", "known_error": "In our tests on ten faces, ionisation energies were on average 0.4 eV off in HSE06 and 0.8 in r²SCAN, and up to 1.1 and 1.7 too low (MgO), and seven faces' affinities 0.3 and 0.4 eV off on average, and up to 0.9 and 1.2; the surface energy is untested."}, "notes": ["The band edges are the crystal's own, and leave out the face's states in the gap.", "The cut breaks 17.0 Cs–O (2.81 to 3.82 Å) bonds per nm², for the two new faces together.", "The slab is bare and stoichiometric. A learned potential (PET-OMat) chose its cut and starting positions, from which r²SCAN+rVV10 relaxed it, with its middle held. A reconstruction may have been missed.", "The remaining notes are on the crystal's structure and ground state.", "The gap in r²SCAN+rVV10 is typically 20 to 30% too narrow, by our tests."], "caution": "Some of these results are doubtful; see the notes after them.", "values": {"surface_energy_J_per_m2": 0.42, "ionisation_energy_eV": 3.8, "electron_affinity_eV": 1.39, "ionisation_energy_hse06_eV": 4.43, "electron_affinity_hse06_eV": 1.05, "gap_at_face_eV": 2.28, "empty_surface_states_below_conduction_bottom_eV": 0.14, "tensile_surface_stress_averaged_over_directions_N_per_m": -0.4, "outer_atoms_move_out_from_slab_middle_A": {"O": -0.61}}, "structure": {"cell": {"a": 11.854, "b": 7.273, "c": 11.62, "beta": 111.54}, "sites": [["Cs", "4e", 0.0682, 0.0759, 0.2119], ["Cs", "4e", 0.1568, 0.6155, 0.0713], ["Cs", "4e", 0.3772, 0.6778, 0.8942], ["Cs", "4e", 0.4161, 0.1818, 0.7852], ["Pb", "4e", 0.2376, 0.1188, 0.9879], ["O", "4e", 0.0727, 0.2271, 0.9787], ["O", "4e", 0.2024, 0.5203, 0.3216], ["O", "4e", 0.3239, 0.5447, 0.6438], ["O", "4e", 0.3523, 0.1581, 0.5001]], "relaxed_in": "r²SCAN+rVV10", "starting_structure": "a calculated one from the Materials Project", "slab": {"atoms": 108, "thickness_A": 19.8, "surface_cell": {"a": 7.27, "b": 19.41, "gamma": 90.0}}}, "ground_state": {"method": "r²SCAN+rVV10", "program": "dft", "energy_above_hull_meV_per_atom": 0, "magnetic_order": "none"}, "notes_on_the_results": {"notes": ["Relaxing moves Cs atoms by up to 2.0 Å, so the values are of a face that has rearranged, and may no longer end as it was cut.", "The values leave out spin–orbit coupling, which takes the crystal's gap from 2.41 to 2.42 eV, and can move both band edges.", "Another cut of this face, which the learned potential puts about as low or lower, wasn't calculated to the end or failed a check.", "The remaining notes are on the crystal's structure and ground state.", "Only estimates put some other structures of this formula higher, so one may still be lower. They rest partly on a stored DFT result in the DFT code's r²SCAN, shifted by a fit to the scale of the DFT code's r²SCAN+rVV10, and partly on a structure that a learned potential relaxed, and DFT didn't."]}, "run_times": {"this_property": ["The learned potential PET-OMat, first guess at the structure, which DFT may not use (36 atoms): 14 s on 4 vCPUs (AMD EPYC).", "The learned potential PET-OMat, screening and relaxations of candidate slabs, 4 runs: from 77 s (at most 128 atoms, 1 face) to 14 min (at most 128 atoms, 14 faces) on 16 vCPUs (AMD EPYC), summing to 27 min.", "r²SCAN+rVV10 relaxation in a fixed cell, 10 runs (cell with vacuum): from 22 s (36 atoms, 6 k-points, 6 steps) to 4.0 min (108 atoms, 3 k-points, 9 steps) on 16 vCPUs, summing to 16 min.", "r²SCAN+rVV10 single point, 17 runs: from 10 s (36 atoms, 4 k-points, cell with vacuum) to 3.0 min (108 atoms, 6 k-points, cell with vacuum) on 16 vCPUs, summing to 12 min.", "r²SCAN+rVV10 single point with band energies, 7 runs: from 8 s (36 atoms, 12 k-points, bands at 1 k-point) to 4.8 min (108 atoms, 6 k-points, bands at 11 k-points, cell with vacuum) on 16 vCPUs, summing to 15 min.", "HSE06 single point (36 atoms, 9 k-points): 20 s on 32 vCPUs (AMD EPYC).", "HSE06 single point, 4 runs (cell with vacuum): from 42 s (36 atoms, 4 k-points) to 92 s (72 atoms, 2 k-points) on 16 vCPUs, summing to 4.3 min.", "Together these used 20 vCPU-hours.", "These runs were for 5 cuts of its faces together."]}}